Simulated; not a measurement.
{"reaction": "[TiF(OH)(H₂O)₄]²⁺ + HF ⇌ [TiF₂(H₂O)₄]²⁺ + H₂O", "what": "Exchange of hydroxide, oxide or water for HF, to give Ti(IV) with 2 × fluoride, at a net charge of +2", "ligand": {"name": "fluoride", "as_a_neutral_molecule": "HF", "SMILES_without_its_movable_protons,_and_with_its_donors_numbered": "[F-:1]"}, "about": "An equilibrium in water at 25 °C and infinite dilution, of the sort that decides what wet etches, cleans and polishes dissolve and keep in solution. A complex here has one central atom, and is given in its lowest form found, with whatever number of bound waters that has. Ions and ligands are crossed to fill series, so many of these species would really precipitate, polymerise or react further, or form too slowly to be seen, and none of that is considered.", "series": ["Exchange of hydroxide, oxide or water for HF, to give M(IV) with 2 × fluoride, at a net charge of +2", "Exchange of hydroxide, oxide or water for L, with a charge of 0, to give Ti(IV) with 2 × L, at a net charge of +2", "Exchange of hydroxide, oxide or water for HF, to give Ti(IV) with n × fluoride, at a net charge of +2", "Exchange of hydroxide, oxide or water for HF, to give Ti(IV) with 2 × fluoride, at a net charge of q"], "method": {"solvent": "There are two models of the water, both inside a continuum. The fuller one gives each solute 12 explicit outer waters, beyond any that are bound to its centre. The other has no outer waters. The continuum has no hydrogen bonds, and hydrates small or highly charged ions too weakly, so without outer waters a reaction that neutralises charge is often too favourable by many powers of ten.", "structures": "The learned potential OrbMol-v2, with a cheap continuum and corrections from DFT, searched the number of bound waters, the donors, the protons' places, the shape and the conformation. The lowest forms were then relaxed in B3LYP-D4 by PySCF, in C-PCM water with SMD's radii, with def2-SVP on H to F, def2-TZVP on heavier atoms (less the main groups' f functions), and diffuse functions on N, chalcogens and halogens. They were ranked by their free energy in ωB97M-V, the main method, less 8 kJ/mol for each bound water, which is our estimate of its gain from outer waters. The lowest was given outer waters, as were any close second and any likely form with one or two more bound waters, which may last only among outer ones. The lowest of those was then taken, by that method and the potential's vibrations, or by DFT's own where those were in doubt. It's used in every method. The model with no outer waters uses the form from which that cluster was begun, which needn't be its own lowest. Except under its clusters, a species is described below as it is with no outer waters.", "outer_waters": "The learned potential searched about 250 arrangements of the outer waters on that form, and B3LYP-D4 relaxed the whole of the likeliest cluster in which the solute keeps its protons and ligands. Its vibrations are from one-sided differences of DFT's forces, less the potential's estimate of their anharmonic error. A solute X has the chemical potential of X(H₂O)₁₂, less that of (H₂O)₁₂ at a twelfth of the liquid's concentration. One minimum so stands for the liquid's many arrangements. Bound waters may come off as it relaxes, which leaves more than 12 outer ones, and those further ones are subtracted at water's own chemical potential. The solute's conformation isn't searched again among the waters, so it may keep an inner hydrogen bond that they would really open. A free ligand, or an ion with only water's ligands, usually has the mean of two or three independent searches. Any CCSD(T) value with outer waters is ωB97M-V's, plus what CCSD(T) changes in the reaction without them, in which each proton is for this counted as H₃O⁺ less H₂O. There is none if a species has another form among the waters.", "free_energies": "All methods share the terms for nuclear motion: a rigid rotor with B3LYP-D4's unscaled harmonic vibrations, from differences of its forces, with Grimme's free-rotor entropy for modes under about 100 cm⁻¹. Small imaginary wavenumbers, which waters' nearly free turns often give, count as real. The terms include the spin's multiplicity and the symmetry number, which for a complex and its clusters is that of its donors on the nearest ideal polyhedron, halved if it's chiral and its ligand isn't. A linear complex has the whole molecule's, if that is larger. Other forms, conformers and orbital degeneracy aren't counted. Solutes are at 1 mol/L, and water is the pure liquid.", "stand_ins": "So it searched again, with a closed-shell element standing in for the centre, for the outer waters of [TiF(OH)(H₂O)₄]²⁺, and for the outer waters of [TiF₂(H₂O)₄]²⁺. DFT relaxed both results with the real element, and the second was taken if it was clearly lower or a new form.", "energies": "Final energies are single points by PySCF, in the def2-TZVPD basis with density fitting, in SMD's continuum of water at 25 °C, with SMD18's radii for Br and I and at least 2 Å for each metal. Elements past Kr have def2's scalar-relativistic core potentials, and there is no other relativity, no spin–orbit coupling and no counterpoise correction. The second continuum is C-PCM, with 1.2 times the van der Waals radii (1.32 Å for H, and at least 2.4 Å for metals) and no surface tensions. The values in a vacuum are on the same structures. There most ions with two or more negative charges don't bind their last electrons, which only the basis holds in. CCSD(T) is a composite estimate of its basis limit in a vacuum, with ωB97M-V's solvation energy added: Hartree–Fock in quadruple zeta, MP2's correlation extrapolated from triple and quadruple zeta (both by PySCF), and Psi4's DLPNO-CCSD(T) less its local MP2 in triple zeta, with its normal cut-offs, but for a tight one on pairs and looser ones on triples. The bases are jun-cc-pV(n+d)Z for H, B to F and Al to Cl, cc-pwCVnZ for the d block, and aug-cc-pwCVnZ less its highest diffuse shell for the heavier p block, with core potentials from Cu on. The d block's outer cores and the heavier p block's d shells are correlated, and other cores are frozen. On 14 small reactions of ours, the local approximation was 0.014 eV (0.6% of their mean size) from canonical CCSD(T) on average, and at most 0.04 eV (3%), and bound every complex a little too weakly. The local approximation can err more for a metal's oxo ions than for other species. On seven such reactions it was within 0.04 eV of canonical CCSD(T) for four, and off by 1.0, 2.2 and 2.3 powers of ten for the rest, the last being for HMnO₄'s pKa with no outer waters, which it puts at −2.0 against the canonical −4.3 (about 50% off).", "water": "With outer waters, a water molecule's chemical potential is the step from (H₂O)₁₂ to (H₂O)₁₃, by the means of about 16 searches of each. Without them, it's that of one molecule in the continuum, at 55.34 mol/L.", "properties": "Charges, spins and Wiberg's bond orders are of ωB97M-V's orbitals in SMD, in intrinsic atomic orbitals that are built on the free atoms' Hartree–Fock orbitals. The frontier levels are that calculation's too, where the lowest empty one is often a diffuse state, and the dipole is about the centre of mass.", "tests": "Of 464 species that were searched again with twice the starts, 13 came out over 14 kJ/mol lower with outer waters, which is 2.5 powers of ten in a constant, and 13 as much higher. The largest fall was 25 kJ/mol. Of 925 searches of outer waters on ions that had several, 1 ended over 25 kJ/mol above their middle one, or the lower of two. Such a stray is left out, but wouldn't be noticed in a complex with a ligand, which nearly always has only one. In 189 reactions with no outer waters, ωB97M-V/def2-QZVPPD was 2.9 kJ/mol from the main method on average (4.2% of their free energies' mean size). In 189 reactions with no outer waters, ωB97M-V by Psi4 was 0.9 kJ/mol from the main method on average (1.3% of their free energies' mean size).", "runs": "The runs below include those on rival forms, whose warnings needn't apply to the forms that are used."}, "doubts": ["Some of these results are doubtful; see the notes after them."], "results": [{"model": "with 12 outer waters", "equation": "[TiF(OH)(H₂O)₄]²⁺ + HF ⇌ [TiF₂(H₂O)₄]²⁺ + H₂O", "known_error": "We found too few measured constants of this sort to check it. As a rough guide, this is the check of our binding constants. Against 553 binding constants that were measured, or follow from measured constants, ωB97M-V's values with 12 outer waters were 2.5 powers of ten off on average (50% of their mean size), with a mean error of +1.8.", "scatter": "Independent searches of one solute's outer waters scatter by about 6 kJ/mol, which here is a standard deviation of about 1.5 in the value.", "log₁₀ K of exchange": {"ωB97M-V": 0.8, "PBE0-D3(BJ)": 0.2, "r²SCAN-D4": 0.7, "CCSD(T)": -0.4}, "agreement": "The 4 methods differ in sign, and span 1.2. They share the structures and the model of the water, whose errors aren't in that spread."}, {"model": "with no outer waters", "equation": "[TiF(OH)(H₂O)₄]²⁺ + HF ⇌ [TiF₂(H₂O)₄]²⁺ + H₂O", "known_error": "We found too few measured constants of this sort to check it. As a rough guide, this is the check of our binding constants. Against 553 binding constants that were measured, or follow from measured constants, ωB97M-V's values with no outer waters were 9.3 powers of ten off on average (185% of their mean size), with a mean error of +9.3.", "log₁₀ K of exchange": {"ωB97M-V": 1.9, "PBE0-D3(BJ)": 1.7, "r²SCAN-D4": 2.7, "LC-ωPBE-D3(BJ)": 2.2, "CCSD(T)": 0.7}, "agreement": "The 5 methods agree in sign, and span 2.0, or 105% of ωB97M-V's value. They share the structures and the model of the water, whose errors aren't in that spread.", "in_another_continuum": {"ωB97M-V in C-PCM": -0.5}}], "free_energy's_parts_kJ_per_mol": {"ωB97M-V energy in a vacuum": 16.0, "ωB97M-V SMD solvation": -42.7, "B3LYP-D4 nuclear motion, with spin and symmetry": 16.1, "total with no outer waters": -10.6, "ωB97M-V change to the model with outer waters": 6.3, "total with 12 outer waters": -4.3}, "species": [{"species": "[TiF(OH)(H₂O)₄]²⁺", "spin": "singlet", "coordination_number": 6, "shape": "octahedral", "opposite_each_other": ["F and H₂O", "H₂O and H₂O", "H₂O and OH"], "bonds_to_the_centre": [{"donor": "F", "B3LYP-D4_lengths_Å": [1.78], "ωB97M-V_bond_orders": [0.89]}, {"donor": "OH", "B3LYP-D4_lengths_Å": [1.745], "ωB97M-V_bond_orders": [1.31]}, {"donor": "H₂O", "B3LYP-D4_lengths_Å": [2.038, 2.038, 2.104, 2.126], "ωB97M-V_bond_orders": [0.45, 0.45, 0.34, 0.34]}], "ωB97M-V_charges_e": {"Ti": 1.6, "F": -0.44, "H₂O, on average": 0.25, "OH": -0.15}, "most_positive_proton": {"on": "O", "ωB97M-V_charge_e": 0.463, "B3LYP-D4_bond_length_Å": 0.974}, "ωB97M-V_levels_eV": {"highest filled": -12.784, "lowest empty": -1.007}, "ωB97M-V_dipole_D": 13.27, "ωB97M-V_SMD_solvation_energy_kJ_per_mol": -1003.4, "CCSD_T1_diagnostic": 0.0234, "B3LYP-D4_zero_point_energy_kJ_per_mol": 298.7, "symmetry_number": 1, "searched": {"relaxations by the learned potential": 264, "constitutions ranked by DFT": 13, "forms that DFT began to relax": 6}, "other_forms": [{"form": "[TiF(OH)(H₂O)₅]²⁺", "spin": "singlet", "shape": "pentagonal bipyramidal", "donors": {"F": 1, "H₂O": 5, "OH": 1}, "free_energy_above_it_with_no_outer_waters_kJ_per_mol": {"ωB97M-V": 31.4, "PBE0-D3(BJ)": 35.1, "r²SCAN-D4": 24.5, "LC-ωPBE-D3(BJ)": 39.7}}], "forms_compared_with_outer_waters": {"about": "Each is from its own search, and as DFT left it. Their free energies are by ωB97M-V and the learned potential's vibrations, and are unsure by about 10 kJ/mol. ", "forms": [{"form": "[TiF(OH)(H₂O)₄]²⁺", "spin": "singlet", "shape": "octahedral", "donors": {"F": 1, "H₂O": 4, "OH": 1}, "free_energy_kJ_per_mol": 0}, {"form": "[TiF(OH)(H₂O)₅]²⁺", "spin": "singlet", "shape": "pentagonal bipyramidal", "donors": {"F": 1, "H₂O": 5, "OH": 1}, "free_energy_kJ_per_mol": 26}]}, "its_clusters_with_outer_waters": [{"hydrogen_bonds_given_to_the_outer_waters": 9, "hydrogen_bonds_taken_from_them": 1, "ωB97M-V_charge_on_them_e": 0.84, "B3LYP-D4_bonds_to_the_centre_Å": {"F": [1.814], "OH": [1.746], "H₂O": [1.991, 2.038, 2.082, 2.224]}, "ωB97M-V_chemical_potential_less_that_with_no_outer_waters_kJ_per_mol": -73.7}]}, {"species": "HF", "spin": "singlet", "most_positive_proton": {"on": "F", "ωB97M-V_charge_e": 0.511, "B3LYP-D4_bond_length_Å": 0.936}, "ωB97M-V_most_negative_donor's_charge_e": -0.51, "ωB97M-V_levels_eV": {"highest filled": -14.327, "lowest empty": 2.126}, "ωB97M-V_dipole_D": 2.17, "ωB97M-V_SMD_solvation_energy_kJ_per_mol": -17.9, "CCSD_T1_diagnostic": 0.01, "B3LYP-D4_zero_point_energy_kJ_per_mol": 23.4, "symmetry_number": 1, "searched": {"relaxations by the learned potential": 88, "constitutions ranked by DFT": 1, "forms that DFT began to relax": 1}, "its_clusters_with_outer_waters": [{"hydrogen_bonds_given_to_the_outer_waters": 1, "hydrogen_bonds_taken_from_them": 2, "ωB97M-V_charge_on_them_e": 0.17, "ωB97M-V_chemical_potential_less_that_with_no_outer_waters_kJ_per_mol": -12.1}, {"hydrogen_bonds_given_to_the_outer_waters": 1, "hydrogen_bonds_taken_from_them": 1, "ωB97M-V_charge_on_them_e": 0.16, "ωB97M-V_chemical_potential_less_that_with_no_outer_waters_kJ_per_mol": -9.1}, {"hydrogen_bonds_given_to_the_outer_waters": 1, "hydrogen_bonds_taken_from_them": 2, "ωB97M-V_charge_on_them_e": 0.17, "ωB97M-V_chemical_potential_less_that_with_no_outer_waters_kJ_per_mol": -8.6}]}, {"species": "[TiF₂(H₂O)₄]²⁺", "spin": "singlet", "coordination_number": 6, "shape": "octahedral", "opposite_each_other": ["F and H₂O", "F and H₂O", "H₂O and H₂O"], "bonds_to_the_centre": [{"donor": "F", "B3LYP-D4_lengths_Å": [1.761, 1.763], "ωB97M-V_bond_orders": [0.96, 0.94]}, {"donor": "H₂O", "B3LYP-D4_lengths_Å": [2.019, 2.019, 2.057, 2.087], "ωB97M-V_bond_orders": [0.47, 0.47, 0.42, 0.38]}], "ωB97M-V_charges_e": {"Ti": 1.7, "F, on average": -0.4, "H₂O, on average": 0.27}, "most_positive_proton": {"on": "O", "ωB97M-V_charge_e": 0.469, "B3LYP-D4_bond_length_Å": 0.976}, "ωB97M-V_levels_eV": {"highest filled": -13.414, "lowest empty": -1.724}, "ωB97M-V_dipole_D": 14.34, "ωB97M-V_SMD_solvation_energy_kJ_per_mol": -1033.2, "CCSD_T1_diagnostic": 0.023, "B3LYP-D4_zero_point_energy_kJ_per_mol": 273.3, "symmetry_number": 2, "searched": {"relaxations by the learned potential": 264, "constitutions ranked by DFT": 17, "forms that DFT began to relax": 6}, "other_forms": [{"form": "[TiF₂(H₂O)₅]²⁺", "spin": "singlet", "shape": "pentagonal bipyramidal", "donors": {"F": 2, "H₂O": 5}, "free_energy_above_it_with_no_outer_waters_kJ_per_mol": {"ωB97M-V": 24.7, "PBE0-D3(BJ)": 28.0, "r²SCAN-D4": 18.0, "LC-ωPBE-D3(BJ)": 32.6}}], "B3LYP-D4_harmonic_wavenumbers_cm⁻¹": "13 118 118 168 178 181 187 196 207 216 225 240 243 304 314 327 338 398 423 476 482 627 664 697 699 706 734 1570 1578 1585 1589 3680 3684 3708 3714 3759 3760 3784 3797", "B3LYP-D4_atoms_Å": "Ti 0.000 0.000 0.000; F 1.684 0.510 0.069; F -0.288 -0.432 1.685; O -0.626 1.910 0.193; O -0.151 0.388 -2.045; O -1.955 -0.584 -0.259; O 0.570 -1.844 -0.592; H 1.395 -2.013 -1.086; H -0.087 -2.515 -0.857; H -0.103 2.671 -0.123; H -1.572 2.139 0.125; H -2.536 -0.928 0.442; H -2.444 -0.580 -1.100; H -0.216 -0.343 -2.686; H -0.704 1.118 -2.376", "forms_compared_with_outer_waters": {"about": "Each is from its own search, and as DFT left it. Their free energies are by ωB97M-V and the learned potential's vibrations, and are unsure by about 10 kJ/mol. ", "forms": [{"form": "[TiF₂(H₂O)₄]²⁺", "spin": "singlet", "shape": "octahedral", "donors": {"F": 2, "H₂O": 4}, "free_energy_kJ_per_mol": 0}, {"form": "[TiF₂(H₂O)₅]²⁺", "spin": "singlet", "shape": "pentagonal bipyramidal", "donors": {"F": 2, "H₂O": 5}, "free_energy_kJ_per_mol": 5}]}, "its_clusters_with_outer_waters": [{"hydrogen_bonds_given_to_the_outer_waters": 8, "hydrogen_bonds_taken_from_them": 1, "ωB97M-V_charge_on_them_e": 0.84, "B3LYP-D4_bonds_to_the_centre_Å": {"F": [1.793, 1.794], "H₂O": [1.971, 1.993, 2.006, 2.134]}, "ωB97M-V_chemical_potential_less_that_with_no_outer_waters_kJ_per_mol": -86.4}], "the_first_cluster's_B3LYP-D4_atoms_Å": "Ti 0.000 0.000 0.000; F 1.226 1.244 0.413; F 0.159 -1.030 1.458; O -1.416 1.192 0.678; O -0.285 0.961 -1.883; O -1.458 -1.229 -0.626; O 1.360 -1.029 -1.030; H 2.196 -0.540 -1.358; H 1.094 -1.710 -1.729; H -1.396 2.205 0.504; H -2.388 0.893 0.656; H -1.354 -2.258 -0.680; H -2.144 -0.928 -1.271; H -0.389 0.338 -2.653; H -1.067 1.582 -1.967; O -2.430 2.526 -2.148; H -2.245 3.096 -1.361; H -2.395 3.111 -2.920; O 3.427 0.308 -1.803; H 3.027 1.171 -2.074; H 3.844 -0.049 -2.602; O -0.998 -0.728 -3.852; H -1.924 -0.646 -3.533; H -1.001 -0.432 -4.775; O -3.885 0.398 0.543; H -3.945 0.156 -0.402; H -4.518 1.124 0.661; O -1.451 3.676 0.102; H -0.545 4.025 -0.114; H -1.854 4.283 0.771; O -1.089 -3.720 -0.861; H -1.908 -4.180 -1.168; H -0.503 -3.644 -1.646; O 1.055 4.495 -0.532; H 1.092 5.370 -0.946; H 1.420 3.874 -1.206; O -3.407 -4.994 -1.605; H -4.187 -4.480 -1.339; H -3.502 -5.096 -2.565; O 1.940 2.565 -2.343; H 1.967 2.889 -3.257; H 1.122 2.018 -2.283; O -2.568 5.345 1.951; H -3.372 5.788 1.634; H -2.846 4.886 2.760; O -3.290 -0.125 -2.310; H -4.160 -0.323 -2.689; H -3.173 0.852 -2.341; O 0.548 -2.725 -2.849; H 1.201 -3.084 -3.468; H -0.026 -2.109 -3.366"}], "notes_on_the_results": {"doubts": ["[TiF(OH)(H₂O)₄]²⁺: In a cluster with outer waters: It has an imaginary wavenumber of 110i cm⁻¹, which was counted as real, so it may not be a minimum."]}, "run_times": ["a search by a learned potential (OrbMol-v2, with a cheap continuum), with single points by B3LYP-D4 in C-PCM water in PySCF, 4 runs (2 to 22 atoms): 18 to 274 s each on 8 vCPUs (AMD EPYC).", "relaxation of the likeliest forms by B3LYP-D4 in C-PCM water, in PySCF, 2 runs (19 to 21 atoms): 369 to 372 s each on 8 vCPUs (AMD EPYC, Intel Xeon).", "a search by a learned potential (OrbMol-v2, with a cheap continuum), with single points and forces by B3LYP-D4 in C-PCM water in PySCF, 2 runs (21 to 22 atoms): 202 to 238 s each on 8 vCPUs (AMD EPYC).", "relaxation of the likeliest forms by B3LYP-D4 in C-PCM water, in PySCF, 2 runs (2 to 3 atoms): 16 to 17 s each on 4 vCPUs (AMD EPYC).", "vibrations by B3LYP-D4 in C-PCM water, in PySCF, 2 runs (2 to 3 atoms): 5 s each on 4 vCPUs (AMD EPYC).", "def2-TZVPD single points in PySCF, in four functionals in SMD water, and in ωB97M-V also in C-PCM and a vacuum, 9 runs (2 to 21 atoms): 9 to 558 s each on 4 vCPUs (AMD EPYC).", "vibrations by B3LYP-D4 in C-PCM water, in PySCF, 4 runs (15 to 19 atoms): 134 to 278 s each on 16 vCPUs (AMD EPYC).", "a search for forms with more bound waters by a learned potential (OrbMol-v2, with a cheap continuum), with single points by B3LYP-D4 in C-PCM water in PySCF, 2 runs (18 to 19 atoms): 40 to 46 s each on 8 vCPUs (AMD EPYC).", "a search of outer waters by a learned potential (OrbMol-v2, with a cheap continuum), 7 runs (38 to 55 atoms): 374 to 1,089 s each on 32 vCPUs (AMD EPYC, Intel Xeon).", "relaxation with outer waters by B3LYP-D4 in C-PCM water, in PySCF, 11 runs (38 to 55 atoms): 313 to 2,167 s each on 16 vCPUs (AMD EPYC, Intel Xeon).", "a search of outer waters by a learned potential (OrbMol-v2, with a cheap continuum), with a closed-shell stand-in for the centre, 4 runs (51 to 55 atoms): 905 to 2,035 s each on 32 vCPUs (AMD EPYC, Intel Xeon).", "def2-TZVPD single points in PySCF, in three functionals in SMD water, 4 runs (51 to 55 atoms): 1,135 to 1,326 s each on 16 vCPUs (AMD EPYC).", "vibrations with outer waters by B3LYP-D4 in C-PCM water, in PySCF, 7 runs (38 to 52 atoms): 856 to 2,832 s each on 32 vCPUs (AMD EPYC, Intel Xeon).", "def2-TZVPD single points in PySCF, in three functionals in SMD water, 3 runs (38 atoms): 551 to 857 s each on 8 vCPUs (AMD EPYC, Intel Xeon)."]}